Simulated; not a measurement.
{"formula": "Al(OH)3", "space_group": "P2_1/c", "property": "one free layer's structure and bands, and the energy to peel it off the crystal", "method": {"name": "r²SCAN+rVV10, with HSE06 for the gap that is marked so", "program": "dft", "known_error": "In our tests its exfoliation energies lay within the wide scatter of measurements for three crystals and 35% under the one measurement for a fourth, the gaps of 11 monolayers were on average a fifth narrower than tunnelling spectra give on a substrate (which itself narrows them), and the ionisation energies of three dichalcogenides were within 0.15 eV of the usual values on a substrate, so that with the narrow gaps their affinities came out 0.4 to 0.6 eV too large, while wide-gap BN's ionisation energy was 1.5 eV too small. Those tests were all without HSE06."}, "notes": ["The layers touch through hydrogen atoms and may be held by hydrogen bonds, which hold none of the crystals in our tests.", "Here k is in the reciprocal vectors of the layer's cell.", "The layer's values leave out spin–orbit coupling.", "The shortest contact between the crystal's layers is O–H.", "The layer was relaxed with about 14 Å of vacuum between its images, keeping its symmetry, and wasn't tested for distortions or unstable vibrations. Its cell is converged to about 0.3% by its stress, with any steps made between relaxations in fixed cells.", "The space group and the ground state are the bulk crystal's, as are the sizes of the errors in the later notes, though their warnings about the method hold for the layer too.", "The remaining notes are on the crystal's structure and ground state.", "A real form can lie above another if it is made at high pressure or temperature. DFT can also misrank two forms, as r²SCAN puts rutile above anatase, and hcp Co above bcc.", "The gap in r²SCAN+rVV10 is typically 20 to 30% too narrow, by our tests."], "caution": "Some of these results are doubtful; see the notes after them.", "structure": {"free_layer": {"layer_group_in_its_standard_setting": "p-1", "cell": {"a": 5.043, "b": 8.596, "gamma": 91.18}, "columns": ["element", "x", "y", "height_Å"], "atoms": [["Al", 0.0262, 0.1684, -0.04], ["Al", 0.5238, 0.3338, -0.038], ["Al", 0.4762, 0.6662, 0.038], ["Al", 0.9738, 0.8316, 0.04], ["O", 0.2153, 0.3106, -1.105], ["O", 0.7115, 0.1874, -1.044], ["O", 0.6298, 0.51, -1.032], ["O", 0.1344, 0.9909, -1.017], ["O", 0.1498, 0.6708, -0.991], ["O", 0.6579, 0.8218, -0.969], ["O", 0.3421, 0.1782, 0.969], ["O", 0.8502, 0.3292, 0.991], ["O", 0.8656, 0.0091, 1.017], ["O", 0.3702, 0.49, 1.032], ["O", 0.2885, 0.8126, 1.044], ["O", 0.7847, 0.6894, 1.105], ["H", 0.7217, 0.2123, -1.976], ["H", 0.0908, 0.9933, -1.949], ["H", 0.1875, 0.6988, -1.903], ["H", 0.1469, 0.4102, -1.349], ["H", 0.8123, 0.5401, -1.195], ["H", 0.5682, 0.9199, -1.036], ["H", 0.4318, 0.0801, 1.036], ["H", 0.1877, 0.4599, 1.195], ["H", 0.8531, 0.5898, 1.349], ["H", 0.8125, 0.3012, 1.903], ["H", 0.9092, 0.0067, 1.949], ["H", 0.2783, 0.7877, 1.976]], "relaxed_in": "r²SCAN+rVV10"}, "bulk_crystal": {"cell": {"a": 8.594, "b": 5.033, "c": 12.424, "beta": 129.73}, "sites": [["Al", "4e", 0.163, 0.0254, 0.4978], ["Al", "4e", 0.33, 0.5327, 0.4979], ["O", "4e", 0.0929, 0.7177, 0.393], ["O", "4e", 0.1061, 0.6361, 0.1061], ["O", "4e", 0.21, 0.2188, 0.3873], ["O", "4e", 0.2734, 0.152, 0.1047], ["O", "4e", 0.4117, 0.6329, 0.3916], ["O", "4e", 0.4275, 0.6439, 0.1038], ["H", "4e", -0.0036, 0.7209, 0.2908], ["H", "4e", 0.1759, 0.0531, 0.1043], ["H", "4e", 0.2038, 0.611, 0.2072], ["H", "4e", 0.2993, 0.1403, 0.3742], ["H", "4e", 0.4365, 0.6817, 0.8853], ["H", "4e", 0.4857, 0.1593, 0.2941]], "relaxed_in": "r²SCAN+rVV10", "starting_structure": "a measured one from the Crystallography Open Database"}}, "values": {"exfoliation_energy_meV_per_Å2": 48.3, "exfoliation_energy_meV_per_atom": 75, "layer_band_gap_eV": 5.38, "layer_gap_is_direct": null, "layer_least_direct_gap_eV": 5.41, "layer_least_direct_gap_at": "Γ", "layer_band_gap_hse06_eV": 6.2, "layer_ionisation_energy_eV": 6.29, "layer_electron_affinity_eV": 0.91, "layer_magnetic_order": "none", "layer_thickness_between_outermost_nuclei_Å": 3.95, "layer_strain_when_freed_percent": {"least": -0.9, "greatest": 1.1}, "layer_spacing_in_the_crystal_Å": 4.78, "shortest_contact_between_layers_Å": 1.74}, "ground_state": {"method": "r²SCAN+rVV10", "program": "dft", "energy_above_hull_meV_per_atom": 12, "magnetic_order": "none"}, "notes_on_the_results": {"notes": ["The layer's gap comes out indirect, with its valence top at k = (0.5, −0.5) and its conduction bottom at Γ, but by under 0.1 eV, too little for the method to settle.", "In HSE06, by the DFT code, at the same positions and without spin–orbit coupling, the layer's gap is 6.20 eV, direct or nearly so. The crystal's gap in HSE06 is 7.20 eV.", "The lowest empty level lies so near the vacuum's that it may be a diffuse state, which spreads out from the layer's faces. Its depth, and so the gap and the affinity, can depend much on the functional.", "The remaining notes are on the crystal's structure and ground state.", "The crystal lies 12 meV per atom above another structure of this formula, one from the Materials Project in space group P2_12_12_1."]}, "run_times": {"this_property": ["r²SCAN+rVV10 single point, 18 runs: from 6 s (28 atoms, 15 k-points, cell with vacuum) to 19 s (56 atoms, 45 k-points) on 16 vCPUs (AMD EPYC), summing to 4.3 min.", "r²SCAN+rVV10 relaxation in a fixed cell, 10 runs: from 11 s (28 atoms, 15 k-points, cell with vacuum, 5 steps) to 39 s (56 atoms, 45 k-points, 10 steps) on 16 vCPUs (AMD EPYC), summing to 3.5 min.", "r²SCAN+rVV10 single point with band energies, 2 runs (28 atoms, 15 k-points, cell with vacuum): 16 s (bands at 50 k-points) and 18 s (bands at 59 k-points) on 16 vCPUs (AMD EPYC).", "HSE06 single point with band energies (28 atoms, 8 k-points, bands at 1 k-point, cell with vacuum): 21 s on 32 vCPUs (AMD EPYC).", "HSE06 single point with band energies (56 atoms, 18 k-points, bands at 1 k-point): 20 s on 16 vCPUs (AMD EPYC).", "Together these used 2.5 vCPU-hours."]}}